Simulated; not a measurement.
{"formula": "SrMn3(CO3)4", "space_group": "R32", "property": "piezoelectric response", "method": {"name": "r²SCAN+U (U = 1.7 eV on Mn), from the Berry phases and stresses of strained cells, the Born charges and the vibrations at Γ, at 0 K", "program": "dft", "known_error": "In our tests of r²SCAN on three crystals like wurtzite, d₃₃ was 2 to 20% from the measured one, and a soft crystal's coefficients, or those whose electrons' and atoms' parts largely cancel, can be much further off; none of those tests was on a magnet."}, "notes": ["The remaining notes are on the crystal's structure and ground state.", "In our tests on oxides of divalent Mn or Ni, the gap in r²SCAN with a U was mostly too narrow, by up to 1.8 eV.", "r²SCAN+U can choose the wrong magnetic order, or give one to a crystal that really has none."], "structure": {"cell": {"a": 9.816, "c": 8.2}, "sites": [["Sr", "3a", 0, 0, 0], ["Mn", "9d", 0.5389, 0, 0], ["C", "3b", 0, 0, 0.5], ["C", "9e", 0.4577, 0, 0.5], ["O", "9e", 0.5896, 0, 0.5], ["O", "9e", 0.8688, 0, 0.5], ["O", "18f", 0.0043, 0.207, 0.1828]], "relaxed_in": "r²SCAN+U (U = 1.7 eV on Mn)", "starting_structure": "a calculated one from the Alexandria database"}, "values": {"largest_longitudinal_e_C_per_m2": null, "largest_longitudinal_d_pC_per_N": null, "largest_shear_d_pC_per_N": null, "size_of_hydrostatic_d_pC_per_N": null, "largest_longitudinal_g_mV_m_per_N": null, "largest_thickness_coupling_k2_percent": null, "largest_shear_thickness_coupling_k2_percent": null, "largest_clamped_film_e31f_C_per_m2": null, "largest_harvesting_figure_GPa": null, "e_C_per_m2": null, "d_pC_per_N": null}, "ground_state": {"method": "r²SCAN+U", "program": "dft", "energy_above_hull_meV_per_atom": 20, "magnetic_order": "antiferromagnetic"}, "notes_on_the_results": {"notes": ["No reliable coefficients were found. A vibration at Γ is imaginary, at 37i cm⁻¹, so in r²SCAN+U the crystal would distort, unless zero-point motion or heat holds it. The response to a strain is given only at a minimum. That vibration's kinetic energy is 57% O, 30% Sr and 12% Mn. Moving the atoms along the vibration at 37i cm⁻¹ would lower the space group to R3."]}, "run_times": {"this_property": ["r²SCAN+U finite-difference Γ-point phonons with their ground state (40 atoms, 20 k-points, spin-polarised): 17 min on 16 vCPUs (AMD EPYC).", "r²SCAN+U single point with Berry-phase polarisation, 61 runs (40 atoms, 36 k-points, spin-polarised): 18 s to 1.7 min each on 16 vCPUs, summing to 41 min.", "HSE06 single point (40 atoms, 6 k-points, spin-polarised): 38 s on 16 vCPUs (AMD EPYC).", "HSE06 DFPT permittivity and Born charges with their ground state (40 atoms, 6 k-points, further k-points of its own for the field's response, spin-polarised): 5.6 min on 32 vCPUs (AMD EPYC).", "Together these used 19 vCPU-hours."]}}